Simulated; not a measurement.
{"formula": "La3HfAs4", "space_group": "Cmmm", "property": "relaxed structure and formation energy", "method": {"name": "r²SCAN+rVV10", "program": "dft"}, "notes": ["A learned potential took the relaxation's first steps, and DFT finished it. No distortion of lower symmetry was looked for, except any that an order of spins or orbitals brings, so the crystal may be unstable against one.", "The values with spin–orbit coupling rest on a further run, with no atom moved. All the others leave it out.", "The hull is built from a list of measured and predicted phases of these elements, in the same method. Most of those were relaxed by a learned potential and then loosely by DFT, which in a few left the potential's cell as it was.", "In our tests the cohesive energies of 22 transition metals missed by 0.4 eV per atom on average, and a compound carries its elements' errors in proportion.", "The states at the Fermi level are averaged over about 0.1 eV.", "A label such as La1 counts that element's sites, in the structure's order.", "The formation energy is relative to double hcp La, hcp Hf and grey As.", "Our list of phases has no other structure of this formula, so none was compared."], "structure": {"cell": {"a": 8.465, "b": 11.891, "c": 4.196}, "sites": [["La", "2a", 0, 0, 0], ["La", "4f", 0.25, 0.25, 0.5], ["Hf", "2b", 0.5, 0, 0], ["As", "4h", 0.2747, 0, 0.5], ["As", "4i", 0, 0.2642, 0]], "relaxed_in": "r²SCAN+rVV10", "before_relaxation": {"source": "a calculated one from the Alexandria database", "space_group": "Cmmm", "cell": {"a": 8.484, "b": 11.925, "c": 4.213}, "sites": [["La", "2a", 0, 0, 0], ["La", "4f", 0.25, 0.25, 0.5], ["Hf", "2b", 0.5, 0, 0], ["As", "4h", 0.274, 0, 0.5], ["As", "4i", 0, 0.2639, 0]]}}, "values": {"formation_energy_eV_per_atom": -1.615, "energy_above_hull_meV_per_atom": 55, "cohesive_energy_eV_per_atom": 5.57, "band_gap_eV": 0.0, "states_at_fermi_level_per_eV_per_atom": 0.25, "unenhanced_sommerfeld_coefficient_mJ_per_K2_per_mol_of_atoms": 0.6, "density_g_per_cm3": 7.04, "volume_Å3_per_atom": 26.4, "magnetic_order": "none", "formation_energy_with_spin_orbit_eV_per_atom": -1.615, "band_gap_with_spin_orbit_eV": 0.0, "states_at_fermi_level_with_spin_orbit_per_eV_per_atom": 0.26, "dimensions_of_bonding": 3, "is_polar": false, "nearest_neighbours_Å": {"Hf–As": 2.8, "La–As": 2.98}, "neighbours": {"La1": "6 As (4 at 3.13 and 2 at 3.14 Å) [LaAs₆ octahedron, angles 84 to 96°]", "La2": "6 As at 2.98 Å [LaAs₆ octahedron, angles 84 to 96°]", "Hf": "6 As (2 at 2.80 and 4 at 2.84 Å) [HfAs₆ octahedron, angles 85 to 95°]", "As1": "2 Hf at 2.84 Å and 4 La (2 at 2.98 and 2 at 3.13 Å)", "As2": "1 Hf at 2.80 Å and 5 La (4 at 2.98 and 1 at 3.14 Å)"}, "lowest_mixture_of_other_formulas": [{"formula": "LaAs", "space_group": "Fm-3m", "share_of_atoms": 0.75, "formation_energy_eV_per_atom": -1.834, "structure_is_from": "the Materials Project"}, {"formula": "HfAs", "space_group": "P6_3/mmc", "share_of_atoms": 0.25, "formation_energy_eV_per_atom": -1.174, "structure_is_from": "the Materials Project"}], "energy_above_that_mixture_meV_per_atom": 55}, "notes_on_the_results": {"notes": ["Through its 6 As, La1 shares edges with 10 La and 2 Hf, and corners with 6 Hf. Through its 6 As, La2 shares edges with 8 La and 4 Hf, and corners with 6 La (La–As–La 172 to 174°). Through its 6 As, Hf shares edges with 10 La and 2 Hf, and corners with 6 La.", "No lower state came from starting with parallel spins."], "on_the_method": {"known_error": "On compounds with a large volume per atom in our tests, it missed measured formation enthalpies by 0.06 eV per atom and volumes by 1.7% on average. Its competing phases and elements may have used any of our builds. Put on one zero, their energies agreed within 0.13 meV per atom in nine of ten, but about one magnetic run in fifty ended in another state."}}, "run_times": {"relaxation_and_ground_state": ["The learned potential PET-MAD, first guess at the structure, which DFT may not use (8 atoms): 13 s on 4 vCPUs (AMD EPYC).", "r²SCAN+rVV10 single point, 4 runs (8 atoms): from 12 s (144 k-points, light settings) to 19 s (144 k-points, spin-polarised, light settings) on 4 vCPUs (AMD EPYC), summing to 61 s.", "r²SCAN+rVV10 single point (8 atoms, 432 k-points): 8 s on 16 vCPUs (AMD EPYC).", "r²SCAN+rVV10 relaxation (8 atoms, 225 k-points, 3 steps): 11 s on 16 vCPUs (AMD EPYC).", "r²SCAN+rVV10 single point with band energies (8 atoms, 240 k-points, bands at 188 k-points): 14 s on 16 vCPUs (AMD EPYC).", "r²SCAN+rVV10 single point with density of states (8 atoms, 96 k-points, 768-point k-mesh for the density of states): 10 s on 16 vCPUs (AMD EPYC).", "r²SCAN+rVV10+SOC single point with density of states (8 atoms, 96 k-points, 768-point k-mesh for the density of states): 25 s on 16 vCPUs (AMD EPYC).", "Together these used 23 vCPU-minutes."]}}